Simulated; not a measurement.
{"formula": "Cu4SBr3", "space_group": "Pmn2_1", "property": "plasma frequency and Fermi velocity", "method": {"name": "r²SCAN", "program": "The DFT code and BoltzTraP2 26.3.1", "known_error": "In our tests on 28 metals, its plasma frequencies missed the measured ones by 13% in the median and were mostly too high, most of all in the magnets Fe and FeSn, at 1.7 and 2.6 times the measured."}, "notes": ["BoltzTraP2 interpolated the bands from 112 irreducible k-points. The sums over the Fermi surface are at 300 K, without spin–orbit coupling. The plasma frequency is Drude's, unscreened. All electrons are taken to have one mean free path λ, which isn't calculated. Correlations that make electrons heavier are left out.", "The remaining notes are on the crystal's structure and ground state.", "r²SCAN binds monovalent Cu in halides too weakly against divalent Cu and the metal, by 0.3 to 0.5 eV for each Cu atom in our tests against measurement. So it makes the real CuCl, CuBr and CuI unstable, and halides with less Cu too stable."], "values": {"plasma_frequency_eV": 1.7, "rms_fermi_velocity_1e5_m_per_s": 1.94, "resistivity_times_mean_free_path_1e-16_ohm_m2": 34.8, "lowest_plasma_frequency_eV": 1.34, "highest_plasma_frequency_eV": 2.16, "resistivity_times_mean_free_path_along_best_axis_1e-16_ohm_m2": 22.1, "resistivity_times_mean_free_path_along_worst_axis_1e-16_ohm_m2": 53.1}, "structure": {"cell": {"a": 7.794, "b": 6.771, "c": 6.499}, "sites": [["Cu", "2a", 0, 0.1358, 0], ["Cu", "2a", 0, 0.8379, 0.4491], ["Cu", "4b", 0.2251, 0.6833, 0.9934], ["S", "2a", 0, 0.8332, 0.1152], ["Br", "2a", 0, 0.1676, 0.6174], ["Br", "4b", 0.2492, 0.6646, 0.6145]], "relaxed_in": "r²SCAN", "starting_structure": "a calculated one from the Alexandria database"}, "ground_state": {"method": "r²SCAN", "program": "dft", "energy_above_hull_meV_per_atom": 35, "magnetic_order": "none"}, "notes_on_the_results": {"notes": ["The plasma frequency is 2.16 eV along c, 1.49 along b and 1.34 along a, with a root mean square of 1.70. On their own k-mesh, these sums have 0.63 states per eV and atom at the Fermi level.", "The resistivity times λ is 22.1 × 10⁻¹⁶ Ω m² along c, 45.1 along b and 53.1 along a, with a harmonic mean of 34.8."]}, "run_times": {"this_property": ["r²SCAN single point with band energies, 3 runs (16 atoms, 150 k-points): from 26 s (bands at 45 k-points) to 59 s (bands at 112 k-points) on 16 vCPUs, summing to 1.9 min.", "BoltzTraP2, band interpolation and Boltzmann transport, 2 runs (16 atoms, 6 bands): 2 s (112 irreducible k-points) and 3 s (45 irreducible k-points) on 4 vCPUs (AMD EPYC).", "Together these used 31 vCPU-minutes."]}}